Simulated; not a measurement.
{"formula": "CeMnCl6", "space_group": "C2/m", "property": "band gap", "method": {"name": "HSE06, without phonons or spin–orbit coupling", "program": "dft", "known_error": "We have no test on such magnets, and in our tests on 44 magnetic insulators of 3d metals HSE06 missed the measured gap by 0.7 eV on average."}, "notes": ["The least direct gap is taken within one spin.", "Coordinates of k are in the reciprocal axes of the conventional cell.", "The remaining notes are on the crystal's structure and ground state.", "r²SCAN+U+rVV10 can choose the wrong magnetic order, or give one to a crystal that really has none."], "caution": "The crystal's structure or ground state is in some doubt; see the notes after the results.", "structure": {"cell": {"a": 6.396, "b": 10.895, "c": 6.39, "beta": 107.26}, "sites": [["Ce", "2a", 0, 0, 0], ["Mn", "2d", 0, 0.5, 0.5], ["Cl", "4i", 0.2515, 0, 0.7445], ["Cl", "8j", 0.2372, 0.339, 0.7404]], "relaxed_in": "r²SCAN+U+rVV10 (U = 1.7 eV on Mn)", "starting_structure": "a calculated one from the Alexandria database"}, "values": {"band_gap_eV": 1.9, "gap_type": "indirect", "valence_top_at": "zone-boundary point k = (0, 1, 0)", "conduction_bottom_at": "zone-boundary point k = (0.5, 0.5, −0.5)", "least_direct_gap_eV": 1.97, "least_direct_gap_at": "zone-boundary point k = (0, 1, 0)", "sizes_of_the_largest_moments_within_atomic_spheres_μB": {"Mn": 4.47}}, "ground_state": {"method": "r²SCAN+U+rVV10", "program": "dft", "energy_above_hull_meV_per_atom": 43, "band_gap_eV": 0.76, "magnetic_order": "ferromagnetic", "kind_of_order_is_decided_in_this_method": false}, "notes_on_the_results": {"notes": ["Both edges belong to the majority spin.", "The remaining notes are on the crystal's structure and ground state.", "The magnetic order is undecided, since the lowest states are too close to rank with confidence.", "The gap depends on the order: in r²SCAN+U+rVV10 and on the same k-points, another state, with opposed spins and no net moment, has a gap that is 0.06 eV wider."]}, "run_times": {"this_property": ["HSE06 single point with band energies (8 atoms, 36 k-points, bands at 3 k-points, spin-polarised): 83 s on 16 vCPUs (Intel Xeon)."]}}